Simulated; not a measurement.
{"formula": "Na4CuAgAs2", "space_group": "C2/m", "property": "spin–orbit splittings at the band edges", "method": {"name": "r²SCAN with spin–orbit coupling", "program": "dft", "known_error": "In our tests on 11 semiconductors with no atom heavier than tellurium, r²SCAN's split-off energies were typically 5% under the measured ones (in Carrier and Wei, arXiv:cond-mat/0403409), while its gaps are usually too narrow, and its spin splittings have had only one test against measurement (Sakano et al., arXiv:1205.3005)."}, "notes": ["The bands, and so the gap, were made self-consistent with spin–orbit coupling, with no atom moved.", "The crystal has an inversion, which with time reversal keeps every level twofold, so no band's spins are split.", "Coordinates of k are in the reciprocal axes of the conventional cell."], "values": {"r²SCAN_gap_without_the_coupling_eV": 1.0, "r²SCAN_gap_with_the_coupling_eV": 0.96, "valence_top_at": "zone-boundary point k = (0, 1, 0)", "conduction_bottom_at": "Γ", "valence_spin_splitting_meV": 0, "valence_spin_splitting_coefficient_α_eV_Å": 0, "conduction_spin_splitting_meV": 0, "conduction_spin_splitting_coefficient_α_eV_Å": 0}, "structure": {"cell": {"a": 7.283, "b": 8.793, "c": 5.416, "beta": 92.4}, "sites": [["Na", "8j", 0.1441, 0.3243, 0.2491], ["Cu", "2a", 0, 0, 0], ["Ag", "2c", 0, 0, 0.5], ["As", "4i", 0.2765, 0, 0.233]], "relaxed_in": "r²SCAN", "starting_structure": "a calculated one from the Open Quantum Materials Database"}, "ground_state": {"method": "r²SCAN", "program": "dft", "energy_above_hull_meV_per_atom": 0, "magnetic_order": "none"}, "notes_on_the_results": {"notes": ["Without the coupling, neither edge is a threefold level that lies clear of the other bands, so no split-off energy is given.", "The remaining notes are on the crystal's structure and ground state.", "At its size, the gap in r²SCAN is typically 20 to 40% too narrow, by our tests, and can be under half the real one."]}, "run_times": {"this_property": ["r²SCAN+SOC single point with band energies (8 atoms, 96 k-points, with a search for the band edges over many further k-points): 18 s on 16 vCPUs (Intel Xeon)."]}}